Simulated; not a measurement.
{"formula": "TaVBr6", "space_group": "P-31m", "property": "magnetic ground state among collinear orders", "method": {"name": "r²SCAN+U+rVV10 (U = 1 eV on V)", "program": "dft", "known_error": "On oxides and halides with a U in our tests, it told rightly whether a magnet has a net moment or is an antiferromagnet in 158 of 184, missed measured ordered moments by 0.3 μB on average, and gave an order to 10 of 11 that really have none. Its competing phases and elements may have used any of our builds. Put on one zero, their energies agreed within 0.13 meV per atom in nine of ten, but about one magnetic run in fifty ended in another state."}, "notes": ["The moments are spins alone, and a site's is that within a sphere whose radius is about 0.4 of its atom's shortest bond. That holds only a third to three quarters of a 4d or 5d ion's spin.", "The values with spin–orbit coupling rest on a further run, with no atom moved and the spins started along c. All the others leave it out.", "The magnetic orders were compared without spin–orbit coupling, which is strong on Ta, and can change which is lowest."], "caution": "Some of these results are doubtful; see the notes after them.", "values": {"magnetic_order": "antiferromagnetic", "kind_of_order_is_decided_in_this_method": false, "net_moment_μB_per_formula_unit": 0.0, "site_moments_μB": {"Ta": [0.45, -0.45], "V": [2.4, -2.4]}, "with_spin_orbit": {"sizes_of_spin_moments_μB": {"Ta": 0.43, "V": 2.39}}, "without_it_on_the_same_k_points": {"sizes_of_spin_moments_μB": {"Ta": 0.45, "V": 2.4}}, "list_of_orders": [{"order": "the ground state's order (spins opposed in none of the V–V pairs at 6.09 Å and 2/3 at 6.60 Å)", "energy_meV_per_magnetic_atom": -0.5}, {"order": "spins opposed in none of the V–V pairs at 6.09 Å and 1/3 at 6.60 Å", "energy_meV_per_magnetic_atom": -0.2}, {"order": "parallel spins on V with Ta opposed", "energy_meV_per_magnetic_atom": 0}, {"order": "spins opposed in half of the V–V pairs at 6.09 Å and 2/3 at 6.60 Å", "energy_meV_per_magnetic_atom": 142}, {"order": "spins opposed in all of the V–V pairs at 6.09 Å and none at 6.60 Å", "energy_meV_per_magnetic_atom": 262}]}, "structure": {"cell": {"a": 6.595, "c": 6.094}, "sites": [["Ta", "1a", 0, 0, 0], ["V", "1b", 0, 0, 0.5], ["Br", "6k", 0.318, 0, 0.2429]], "relaxed_in": "r²SCAN+U+rVV10 (U = 1 eV on V)", "starting_structure": "a calculated one, made by putting other elements into a structure from the Materials Project or the Crystallography Open Database and relaxing it with the learned potential PET-OMat"}, "ground_state": {"method": "r²SCAN+U+rVV10", "program": "dft", "energy_above_hull_meV_per_atom": 39}, "notes_on_the_results": {"notes": ["By their coarse meshes of k-points, the list's energies can be several meV off.", "The magnetic order is undecided, since the lowest states are too close to rank with confidence. One of them has a net moment of 2.0 μB per formula unit, and the values are for another. Spins are parallel out to 6.09 Å, and opposed in 2/3 of the V–V pairs at 6.60 Å and in 2/3 at 8.98 Å. The spins form alternating (100) layers, 5.7 Å apart.", "This is the lowest state found from 18 collinear starts. The list's distances and energies, per V, are from rougher runs with fewer k-points, on the structure relaxed from parallel spins. With the full k-points, and relaxed only where that promised a gain, this state lies 0.5 meV per V below the state whose large V spins are parallel. Relaxing this order promised next to no gain, so its structure is the one to which the parallel start relaxed. The list leaves out further states, from +263 up.", "The electrons with a U may settle in several states, and this is the lowest that a search found in this cell.", "The crystal has moments on Ta, which has no U, and in our tests on such compounds the gap in r²SCAN+U+rVV10 was typically a third of HSE06's."]}}